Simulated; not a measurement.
{"title": "CH₃Cl breaking its C–Cl bond, on bare θ-TaN(0001), ending in Ta", "sort": "an etchant's dissociation", "process": "chemical etching, by neutral molecules or atoms in a vacuum, with no ions, light or solvent", "equation": "the surface + CH₃Cl(g) → CH₃ (on 3 Ta) + Cl (on 3 Ta)", "notation": "A star marks an atom that is bound to the rest of the solid, a dot a dangling bond, and (g) one molecule or atom in the gas.", "surface": "bare θ-TaN(0001), ending in Ta.", "molecules": ["CH₃Cl, chloromethane"], "series": [{"series": "A molecule breaks one of its bonds on a bare surface (the surface: bare θ-TaN(0001), ending in Ta)", "what_changes": "the etchant", "here": "CH₃Cl"}, {"series": "A molecule breaks one of its bonds on a bare surface (the etchant: CH₃Cl)", "what_changes": "the surface and its site", "here": "bare θ-TaN(0001), ending in Ta"}], "method": {"slab": "The slab was cut from the bulk crystal, with 7 atomic layers, and Ta outermost on both sides. The lowest 3 are held at the bulk's places. For this record DFT relaxed all but the 36 held atoms of the slab's 84 (Ta₄₈N₃₆), in a periodic cell of 10.15 by 10.15 Å at 120° (0.89 nm²) that is 25 Å high.", "dft": "Plane-wave PAW DFT, with a cutoff of 510 eV (around which the plane waves fade out), a 3×3 mesh of k-points shifted from Γ by 0.5 and 0.5 of a step, Gaussian smearing of 0.2 eV and a dipole correction. Each gas is one molecule in a box, at the same cutoff. Structures were converged on r²SCAN+rVV10's own forces, to 0.03 eV/Å unless a doubt says otherwise, by our optimiser, in which a learned potential only chooses the next point. Each energy is then a single point with a search for lower electronic states, magnetic ones included. The values in rev-vdW-DF2 and RPBE are such single points on r²SCAN+rVV10's structures, and not those methods' own minima or saddles. RPBE has no dispersion term, so can put a state that dispersion binds, as it does a large adsorbed molecule, far too high.", "search": "Paths were searched with the potential PET-MAD (PET-MAD-S 1.6, learned from r²SCAN without spin), with D3(BJ) added. From 2 choices of reacting atoms it relaxed 112 poses with the bonds half made, tried to climb from 22 of them to saddles, and drove the bonds from 10 other starts, and found 10 paths, repeats included. The choices were of these sorts: with only Cl drawn to Ta; with Cl drawn to Ta and C to Ta. 3 of the lowest paths were then tried in DFT. The record gives one that runs downhill from the gas if there is one, and otherwise the lowest, preferring those without side reactions. Each saddle has a negative curvature in DFT, and was followed down on both sides. A lower path, or another reaction altogether, may exist. Any barrier between the gas and the path's start wasn't searched for in DFT. Beside those counts, a second search from 40 new starts, with another learned potential, offered DFT no further path. The lowest product was sought from poses of the whole gas, and then by 395 relaxations in another learned potential, with the fragments set down at random sites or as in like cases' products. DFT relaxed 4 of the forms that those searches gave. The times that are listed leave out those searches' runs on the potentials.", "zero_point_terms": "They are harmonic, from the vibrations of 9 atoms at and around the reacting bonds, with all the others held.", "warnings": "The optimiser's points go through the program's interface for dynamics, which can warn of a trajectory's energy whenever the search jumps to an unrelated structure. A real change of electronic state at a given structure shows against its single point, and is then listed as a doubt."}, "known_errors": ["This sort of step hasn't been checked against measurements. Where 17 saddles from the same search were set against experiments, mostly for small molecules on silicon and metals, r²SCAN+rVV10's energy from the gas was off by 0.38 eV on average (70% of their mean size), and too low in 16. In a related check of 14 measured bonds of H, O, Cl and I atoms to metals, r²SCAN+rVV10 overbound by a mean 12% (28% in the four with a halogen), where RPBE erred by 5%.", "In a random 44 steps with a whole barrier, a harder search from another seed moved that by a mean 0.04 eV (3%), and lowered no highest saddle by over 0.05 eV, but in two it found only a barrier 0.3 or 0.5 eV (5 or 48%) higher. Of eight with a partial or stray path, it lowered one by 1.05 eV (75% of those barriers' mean). Of 11 with no barrier, it gave a saddle in one. ", "Energies are electronic ones, extrapolated to no smearing, with no zero-point, thermal or entropy terms and no spin–orbit coupling. They hold for this slab and coverage, and the slab's size wasn't varied for this case."], "doubts": ["Some of these results are doubtful; see the notes after them."], "reacting_bonds": {"mechanism_searched": "One C–Cl bond parts. The halves were drawn towards open atoms of the surface, but are free to end anywhere, or to part further.", "site_and_mechanism": "with only Cl drawn to Ta", "bonds_to_break": ["Cl89–C85"], "pairs_that_the_search_drew_together": ["Ta73–Cl89"]}, "outcome": "One saddle was found on the path. The lowest product found with no other bond of the gas parted is another form of CH₃ (on 3 Ta) + Cl (on 3 Ta).", "values": [{"quantity": "barrier", "definition": "The energy of the saddle less that of the path's start.", "eV": {"r²SCAN+rVV10": 0.03, "rev-vdW-DF2": 0.02, "RPBE": 0.09}, "agreement": "The slab's 2 methods with dispersion span 0.01 eV.", "zero_point_term_to_add_eV": {"r²SCAN+rVV10": -0.05}}, {"quantity": "saddle's energy from the gas", "definition": "The energy of the saddle less that of the reactants apart. It's negative where the saddle lies below the gas's level.", "eV": {"r²SCAN+rVV10": -1.1, "rev-vdW-DF2": -0.93, "RPBE": -0.14}, "agreement": "The slab's 2 methods with dispersion agree on the sign, and span 0.17 eV, or 15% of r²SCAN+rVV10's value. RPBE, without dispersion, has the same sign as r²SCAN+rVV10.", "zero_point_term_to_add_eV": {"r²SCAN+rVV10": -0.05}}, {"quantity": "reverse barrier", "definition": "The energy of the saddle less that of the path's end.", "eV": {"r²SCAN+rVV10": 3.57, "rev-vdW-DF2": 3.25, "RPBE": 3.0}, "agreement": "The slab's 2 methods with dispersion span 0.32 eV, or 9% of r²SCAN+rVV10's value.", "zero_point_term_to_add_eV": {"r²SCAN+rVV10": 0.01}}, {"quantity": "adsorption energy", "definition": "The energy of the path's start less that of the reactants apart. It's negative where the gas binds, before it reacts. Only places near the reacting sites were searched.", "eV": {"r²SCAN+rVV10": -1.13, "rev-vdW-DF2": -0.95, "RPBE": -0.23}, "agreement": "The slab's 2 methods with dispersion agree on the sign, and span 0.18 eV, or 16% of r²SCAN+rVV10's value. RPBE, without dispersion, has the same sign as r²SCAN+rVV10.", "zero_point_term_to_add_eV": {"r²SCAN+rVV10": -0.01}}, {"quantity": "reaction energy", "definition": "The energy of the path's end less that of the reactants apart. It's negative where the step releases energy. The product is the minimum in which this path ends, and may not be the lowest.", "eV": {"r²SCAN+rVV10": -4.67, "rev-vdW-DF2": -4.18, "RPBE": -3.14}, "agreement": "The slab's 2 methods with dispersion agree on the sign, and span 0.49 eV, or 10% of r²SCAN+rVV10's value. RPBE, without dispersion, has the same sign as r²SCAN+rVV10.", "zero_point_term_to_add_eV": {"r²SCAN+rVV10": -0.07}}, {"quantity": "reaction energy to the lowest product found", "definition": "The energy of the same bond's splitting, to the lowest product of a separate search over sites and conformers, which a learned potential proposed and DFT relaxed. No path to that product was calculated. This case's series take this value. In it C85 is bonded to H88, H86, H87, Ta78, Ta81 and Ta74; Cl89 is bonded to Ta73, Ta76 and Ta84.", "eV": {"r²SCAN+rVV10": -5.27, "rev-vdW-DF2": -4.66, "RPBE": -3.57}, "agreement": "The slab's 2 methods with dispersion agree on the sign, and span 0.61 eV, or 12% of r²SCAN+rVV10's value. RPBE, without dispersion, has the same sign as r²SCAN+rVV10."}], "rate_constants": {"about": "log₁₀ of rates in s⁻¹ over one saddle at one site, by harmonic transition-state theory. Each takes its method's energies, and r²SCAN+rVV10's quantum vibrations of the atoms that the zero-point terms cover, with those under 50 cm⁻¹ raised to that. The spread is that of the methods with dispersion. It isn't the whole error, since tunnelling, other paths, anharmonic motion and the other atoms' entropy are left out. None is given where a barrier is too low for the theory, or from a molecule that the method binds by under 3kT. They haven't been checked against measurements, and aren't rates of growth or etching.", "tables": [{"of": "Backwards from the path's end over the saddle.", "rates": [{"celsius": 25, "log10_per_second": {"r²SCAN+rVV10": -47.2, "rev-vdW-DF2": -41.9, "RPBE": -37.6}, "spread_in_decades": 5.3}, {"celsius": 250, "log10_per_second": {"r²SCAN+rVV10": -20.9, "rev-vdW-DF2": -17.9, "RPBE": -15.4}, "spread_in_decades": 3.0}, {"celsius": 600, "log10_per_second": {"r²SCAN+rVV10": -6.9, "rev-vdW-DF2": -5.1, "RPBE": -3.6}, "spread_in_decades": 1.8}]}]}, "notes": ["In the potential, 1 of the 10 paths that were found reached the product with no saddle.", "In rev-vdW-DF2 the atoms' moments differ much from r²SCAN+rVV10's in the saddle and the path's end.", "In RPBE the atoms' moments differ much from r²SCAN+rVV10's in the saddle and the path's end."], "states": {"about": "All of these are r²SCAN+rVV10's, unless a key names another method. An atom's number is its place in the cell, and a bonded neighbour is any atom within about 1.3 times the sum of the covalent radii, which at a saddle can be a mere contact. Energies count from the surface before the step, with any arriving gas far away. An imaginary wavenumber is from DFT's curvature along a direction that the optimiser's model gave, so its size is a lower limit. Stiff vibrations are the harmonic ones above 1300 cm⁻¹, of the atoms around the reacting bonds alone. Atoms' moments are Hirshfeld's. Where a molecule has no bound empty level, its LUMO is a state of its box. A d band's centre is taken from 10 eV below the Fermi level to 5 eV above. The dipole is the whole cell's, and is positive where its positive end is on top.", "in_order": [{"state": "the surface before the step", "is": "a minimum", "bonded_neighbours_Å": {"Ta73": "N61 2.24, N70 2.24, N72 2.24"}, "bader_charges_e": {"Ta73": 0.79}, "work_function_eV": 5.23, "d_band_centres_from_the_fermi_level_eV": {"Ta73": 0.51}, "dipole_e_Å": 0.01}, {"state": "the arriving gas", "is": "a molecule of CH₃Cl", "lengths_Å": {"Cl89–C85": 1.78}, "stiff_vibrations_per_cm": [1375, 1478, 1480, 3066, 3168, 3169], "bonded_neighbours_Å": {"C85": "H88 1.09, H87 1.09, H86 1.09, Cl89 1.78", "Cl89": "C85 1.78"}, "bader_charges_e": {"C85": 0.17, "Cl89": -0.3}, "homo_lumo_gap_eV": {"r²SCAN+rVV10": 7.02}}, {"state": "the path's start", "is": "a minimum", "energy_eV": -1.13, "lengths_Å": {"Cl89–C85": 1.93, "Ta73–Cl89": 2.55}, "stiff_vibrations_per_cm": [1403, 1432, 3015, 3147, 3202], "bonded_neighbours_Å": {"Ta73": "N72 2.24, N70 2.25, N61 2.25, Cl89 2.55", "C85": "H86 1.08, H88 1.09, H87 1.09, Cl89 1.93", "Cl89": "C85 1.93, Ta74 2.55, Ta73 2.55"}, "bader_charges_e": {"Ta73": 0.91, "C85": 0.01, "Cl89": -0.49, "sum over the atoms from the gas": -0.31}, "work_function_eV": 4.23, "dipole_e_Å": 0.5, "other_bonds_since_the_reactants": "Ta74–Cl89 formed"}, {"state": "the saddle", "is": "a saddle", "energy_eV": -1.1, "lengths_Å": {"Cl89–C85": 2.16, "Ta73–Cl89": 2.49}, "imaginary_wavenumber_per_cm": 137, "stiff_vibrations_per_cm": [1381, 1400, 2995, 3158, 3234], "bonded_neighbours_Å": {"Ta73": "N70 2.23, N72 2.23, N61 2.25, Cl89 2.49", "C85": "H88 1.08, H86 1.08, H87 1.09, Cl89 2.16", "Cl89": "C85 2.16, Ta74 2.49, Ta73 2.49, Ta83 2.84"}, "bader_charges_e": {"Ta73": 0.97, "C85": -0.09, "Cl89": -0.6, "sum over the atoms from the gas": -0.54}, "moments_muB": {"cell": 2.8, "Ta73": 0.05, "C85": 0.0, "Cl89": 0.01}, "work_function_eV": 4.45, "dipole_e_Å": 0.39, "other_bonds_since_the_reactants": "Ta74–Cl89 and Ta83–Cl89 formed"}, {"state": "the path's end", "is": "a minimum", "energy_eV": -4.67, "lengths_Å": {"Cl89–C85": 3.61, "Ta73–Cl89": 2.53}, "stiff_vibrations_per_cm": [1333, 1367, 2638, 2653, 2919], "bonded_neighbours_Å": {"Ta73": "N70 2.24, N72 2.26, N61 2.27, Cl89 2.53", "C85": "H88 1.11, H86 1.13, H87 1.13, Ta79 2.35, Ta80 2.35, Ta83 2.42", "Cl89": "Ta73 2.53, Ta74 2.53, Ta83 2.65"}, "bader_charges_e": {"Ta73": 0.95, "C85": -0.69, "Cl89": -0.72, "sum over the atoms from the gas": -1.37}, "moments_muB": {"cell": 2.74, "Ta73": 0.15, "C85": 0.01, "Cl89": 0.05}, "work_function_eV": 4.59, "dipole_e_Å": 0.32, "other_bonds_since_the_reactants": "Ta74–Cl89, Ta79–C85, Ta79–H87, Ta80–C85, Ta80–H86, Ta83–C85 and Ta83–Cl89 formed"}]}, "structures": {"about": "Positions in Å of the reacting groups and the atoms that hold them, with the vacuum along +z. The minima and saddles are r²SCAN+rVV10's. The slab is periodic in its plane, so two bonded atoms may be printed a cell apart.", "the path's start": "N61 -1.69 5.86 13.19; N70 -4.23 4.39 13.18; N72 -1.70 2.93 13.18; Ta73 -2.54 4.39 14.67; Ta74 -2.54 7.33 14.67; Ta79 -7.60 4.39 14.64; Ta80 -2.52 -1.46 14.65; Ta83 -5.10 5.86 14.63; C85 -4.23 5.90 17.93; H86 -4.29 6.94 18.26; H87 -5.10 5.57 17.37; H88 -3.96 5.20 18.72; Cl89 -2.71 5.87 16.75", "the saddle": "N61 -1.69 5.86 13.19; N70 -4.23 4.39 13.19; N72 -1.69 2.93 13.18; Ta73 -2.55 4.37 14.65; Ta74 -2.55 7.35 14.65; Ta79 -7.60 4.40 14.64; Ta80 -2.53 -1.47 14.64; Ta83 -5.07 5.86 14.67; C85 -4.80 5.86 17.77; H86 -4.64 6.80 18.28; H87 -5.72 5.82 17.18; H88 -4.60 4.95 18.32; Cl89 -2.98 5.86 16.60", "the path's end": "N61 -1.69 5.86 13.19; N70 -4.23 4.39 13.19; N72 -1.69 2.93 13.19; Ta73 -2.56 4.39 14.68; Ta74 -2.56 7.33 14.68; Ta79 -7.61 4.37 14.64; Ta80 -2.54 -1.44 14.64; Ta83 -5.04 5.86 14.67; C85 -6.85 5.86 16.28; H86 -7.40 6.74 16.72; H87 -7.41 4.98 16.73; H88 -5.90 5.86 16.86; Cl89 -3.25 5.86 16.62"}, "notes_on_the_results": {"doubts": ["θ-TaN has the structure of WC, and isn't the usual hexagonal phase, ε. Barrier films are mostly cubic or amorphous.", "The program warned of the electronic state or energy of the surface before the step (unconfirmed nonmagnetic state).", "The program warned of the electronic state or energy of the path's start (unconfirmed nonmagnetic state)."]}, "run_times": ["search for the step's paths with the learned potential PET-MAD and D3(BJ) (89 atoms): 1,429 s on 16 vCPUs (AMD EPYC).", "starts for a second search with the learned potential PET-MAD and D3(BJ) (89 atoms): 325 s on 8 vCPUs (AMD EPYC).", "searches for saddles and their ends with a learned potential, and not DFT (89 atoms): 121 s on one shared H100.", "r²SCAN+rVV10 relaxation, with the learned potential PET-MAD choosing the steps, 9 runs (84 to 89 atoms): 327 to 542 s each on 16 vCPUs (AMD EPYC, AMD EPYC 9755, Intel Xeon, Intel Xeon 6975P-C).", "r²SCAN+rVV10 single point, with a search for lower electronic states, 12 runs (84 to 89 atoms): 3,442 to 8,704 s each on 16 vCPUs (AMD EPYC, AMD EPYC 9755, Intel Xeon, Intel Xeon 6975P-C).", "r²SCAN+rVV10 relaxation of a molecule in the DFT code, with the learned potential PET-MAD choosing the steps (5 atoms): 14 s on 8 vCPUs (AMD EPYC).", "r²SCAN+rVV10 single point of a molecule in the DFT code, with a search for lower electronic states (5 atoms): 18 s on 8 vCPUs (AMD EPYC).", "r²SCAN+rVV10 search for saddles and their ends in the DFT code, with the learned potential PET-MAD choosing the steps (89 atoms): 3,424 s on 16 vCPUs (AMD EPYC).", "rev-vdW-DF2 single point, with a search for lower electronic states, 2 runs (84 to 89 atoms): 487 to 541 s each on 16 vCPUs (AMD EPYC, Intel Xeon 6975P-C).", "RPBE single point, with a search for lower electronic states, 2 runs (84 to 89 atoms): 485 to 869 s each on 16 vCPUs (AMD EPYC, AMD EPYC 9755).", "rev-vdW-DF2 single point of a molecule in the DFT code, with a search for lower electronic states (5 atoms): 15 s on 8 vCPUs (AMD EPYC).", "RPBE single point of a molecule in the DFT code, with a search for lower electronic states (5 atoms): 9 s on 8 vCPUs (AMD EPYC).", "rev-vdW-DF2 single points on 3 structures in the DFT code, with a search for lower electronic states (89 atoms): 1,440 s on 16 vCPUs (AMD EPYC).", "RPBE single points on 3 structures in the DFT code, with a search for lower electronic states (89 atoms): 1,310 s on 16 vCPUs (AMD EPYC).", "r²SCAN+rVV10 force constants by finite differences in the DFT code, 4 runs (84 to 89 atoms): 747 to 5,494 s each on 16 vCPUs (AMD EPYC, Intel Xeon).", "r²SCAN+rVV10 force constants by finite differences in the DFT code (5 atoms): 63 s on 8 vCPUs (AMD EPYC)."]}